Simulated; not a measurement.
{"step": "CH3OH* → CH2OH* + H*", "covered_by": "CH2CHCH2*, 3 in the cell, or 2.8 a nm²", "face": "Rh(211)", "about": "Part of a network of reactions for the thermal atomic layer deposition of Rh on itself. The slab was cut from the crystal at rev-vdW-DF2's lattice (a = 3.811 Å), and is 8.4 Å thick, with its lowest 50% of atoms held. It has (111) terraces three atoms wide, between (100) steps. In rev-vdW-DF2's tests of this slab with Cl, CO and an adatom, a finer k-mesh than the energies' moved an energy of adsorption by up to 0.02 eV (1.3%), a wider cell (where the site was the same) by 0.006 eV (0.4%), and more held layers by 0.03 eV (1.7%), where the percentages are of those energies' mean size. The clean slab has no moment in rev-vdW-DF2, but r²SCAN+rVV10 has a magnetic state that is 2 meV an atom lower, which isn't used.", "method": "Plane-wave PAW DFT in our DFT code. rev-vdW-DF2 made the structures and vibrations, from starts that learned potentials proposed, and r²SCAN+rVV10, optB88-vdW and RPBE are single points on those structures. optB88-vdW is close kin to rev-vdW-DF2, so their agreement shows little. RPBE has no dispersion, so it binds large fragments too weakly, to the slab and to each other. A star marks what is adsorbed. Energies are electronic, with no zero-point energy unless they say so. PET-MAD ran with D3 dispersion. The slab is Rh72, with its lowest 36 atoms held, in a cell of 1.07 nm² by 25 Å, with a dipole correction. Its k-mesh is 2×2 shifted for structures and 3×3 for energies, which are extrapolated from a Gaussian smearing of 0.2 eV. Each energy had a search for lower electronic states. rev-vdW-DF2's also tested for a magnet, and the other methods have spin only where it found one. In a bond or a structure the slab's atoms are marked (s) and the layer's (l), and z is from the slab's highest atom under the layer alone. Atoms count as bonded within 1.22 times the sum of their covalent radii plus 0.1 Å, and hollows of different stacking aren't told apart. Wavenumbers are with the slab held still, so by the reduced mass the stretch of a bond to one of its atoms is too low, by up to about half where that atom is much the lighter. The layer is held still too, so the stretch of a heavy atom's bond to one of its light atoms can be several times too low. The layer's copies are spectators, and whatever the equation names is added to them. Every structure has that same count, which stay whole on the slab but are arranged anew, and its energy is taken against the layer alone, as its own search arranged it, which needn't be the lowest way. What is added can squeeze the spectators into the rest of a small cell, which can cost more than on a wide face at this coverage. Only a metal atom that is added, bare or in a complex, may bond to spectators, and not if one of its ligands is their like. Any other bond to one counts as another species, and so as another step. Whether such a layer would form, or last at a process's temperature, isn't tested here. Each reactant and product is at its lowest found, in a cell of its own with the whole layer.", "the_layer_alone_in_rev-vdW-DF2": {"copies_by_their_bonds": {"C to 1 Rh (×3)": 3}}, "search": "The learned potential PET-MAD began 18 scans and 40 guesses with the bonds half made, tried tops in 112 further arrangements of the spectators, and refined the lowest. DFT tried 3 of its lowest paths, and a lower one may exist. Moves between sites, of the spectators too, are taken to be faster than the step.", "known_errors": ["Against 15 barriers of small molecules on Ru, Rh, Ir and NiAl, derived from measurements (three are those of functionals that match molecular beams, one of them RPBE), the mean absolute error was 0.41 eV (46% of the mean size) in rev-vdW-DF2, 0.50 (55%) in r²SCAN+rVV10, 0.35 (39%) in optB88-vdW and 0.16 (18%) in RPBE. On average rev-vdW-DF2 put the 7 from the gas 0.56 eV (77%) too low, the 5 splittings on the surface 0.29 eV (31%) too low and the 3 recombinations 0.28 eV (22%) too high. In rev-vdW-DF2, 29 differences between them of over 0.2 eV (0.87 on average) were 58% off, and 86% had the right sign. So rev-vdW-DF2 missed our pass mark (0.2 eV and 25%, with differences under 50% off and 85% right in sign). RPBE met it. Trends between faces are barely tested. No measured case had a halogen, a precursor or a large ligand, or was on Mo or a silicide.", "That check is of clean faces. Among spectators only two values were checked, water's binding among O on Ru and CO's barrier to burning among O on Rh (with 0.44 of a layer, against the measured 0.5), and the mean absolute error was 0.18 eV (20% of the mean size) in rev-vdW-DF2, 0.33 (37%) in r²SCAN+rVV10, 0.18 (21%) in optB88-vdW and 0.27 (30%) in RPBE. These are too few for a pass.", "A lower arrangement may exist. A fragment that is no step's reactant has seldom had such a start.", "Of 161 random states and tops on covered faces, a search twice as long from another seed found one lower by over 0.1 eV for 29 (18%), by 1.12 eV at most, and only a higher one for 25. It found one for 1 of the 2 that had none.", "In 14 random cases with no spin in the narrower cells, VASP's r²SCAN+rVV10 gave the saddles' heights over their two ends within 0.008 eV of this program's on average (1.0% of their mean size), and 0.04 eV at worst."], "outcome": "The top is a saddle that was converged on DFT's forces, with a negative curvature along its mode. DFT relaxations from its two sides gave the structures before and after it. Those could stop at 0.05 eV/Å, so either may be a shelf and no true minimum.", "top_above_the_reactants_eV": {"covered": {"rev-vdW-DF2": 0.72, "r²SCAN+rVV10": 0.69, "optB88-vdW": 0.84, "RPBE": 0.95, "range": "0.26 eV, 32% of their mean size (0.15 eV without RPBE)"}, "clean": {"rev-vdW-DF2": 0.46, "r²SCAN+rVV10": 0.42, "optB88-vdW": 0.57, "RPBE": 0.68}}, "top_above_the_free_molecule_eV": {"covered": {"rev-vdW-DF2": 0.1, "r²SCAN+rVV10": -0.11, "optB88-vdW": 0.15, "RPBE": 1.16, "range": "1.27 eV, 334% of their mean size (0.26 eV without RPBE)", "signs": "differ"}, "clean": {"rev-vdW-DF2": -0.36, "r²SCAN+rVV10": -0.57, "optB88-vdW": -0.28, "RPBE": 0.48}}, "top_above_the_products_eV": {"covered": {"rev-vdW-DF2": 0.76, "r²SCAN+rVV10": 0.81, "optB88-vdW": 0.77, "RPBE": 0.72, "range": "0.09 eV, 12% of their mean size (0.05 eV without RPBE)"}, "clean": {"rev-vdW-DF2": 0.81, "r²SCAN+rVV10": 0.86, "optB88-vdW": 0.85, "RPBE": 0.84}}, "reaction_energy_eV": {"covered": {"rev-vdW-DF2": -0.04, "r²SCAN+rVV10": -0.13, "optB88-vdW": 0.07, "RPBE": 0.23, "range": "0.36 eV, 306% of their mean size (0.20 eV without RPBE)", "signs": "differ"}, "clean": {"rev-vdW-DF2": -0.35, "r²SCAN+rVV10": -0.45, "optB88-vdW": -0.28, "RPBE": -0.16}}, "rise_of_the_top_from_the_clean_face_eV": {"rev-vdW-DF2": 0.46, "r²SCAN+rVV10": 0.46, "optB88-vdW": 0.43, "RPBE": 0.68, "range": "0.25 eV, 49% of their mean size (0.03 eV without RPBE)", "signs": "agree"}, "rates": {"about": "By transition-state theory, at kT/h over the highest in free energy of the top and the two sides, with no tunnelling, diffusion or count of equivalent paths. Where two fragments meet, a constant is per site, and is to be multiplied by both coverages. The adsorbate's atoms vibrate harmonically on a rigid slab, with imaginary modes and those under 50 cm⁻¹ raised to that, which understates the entropy of what is loosely bound. They leave out the layer's own vibrations and the entropy of its arrangements.", "°C": [200, 300, 400], "forward": {"rev-vdW-DF2_zero_point_change_to_the_top_eV": -0.16, "rev-vdW-DF2_prefactor_over_the_top_at_300_°C_per_s": "1.6e+12", "log10_rate_constant_per_s": {"rev-vdW-DF2": [6.2, 7.3, 8.1], "r²SCAN+rVV10": [6.5, 7.6, 8.3], "optB88-vdW": [4.9, 6.2, 7.2], "RPBE": [3.8, 5.3, 6.4], "range": [2.7, 2.3, 1.9], "range_without_RPBE": [1.6, 1.4, 1.1]}}, "backward": {"rev-vdW-DF2_zero_point_change_to_the_top_eV": -0.02, "rev-vdW-DF2_prefactor_over_the_top_at_300_°C_per_s": "1.6e+13", "log10_rate_constant_per_s": {"rev-vdW-DF2": [5.3, 6.7, 7.7], "r²SCAN+rVV10": [4.7, 6.2, 7.3], "optB88-vdW": [5.1, 6.6, 7.6], "RPBE": [5.7, 7.0, 8.0], "range": [1.0, 0.8, 0.7], "range_without_RPBE": [0.6, 0.5, 0.4]}}, "from_the_gas": {"about": "Of an ideal gas that is trapped at every collision, and then either leaves or takes this step, on 15 sites a nm². It assumes a free way to where the path begins, which may be a ready hole in the layer, so the real chance may be orders of magnitude lower.", "collisions_per_site_and_s_at_10_Pa": [14000.0, 13000.0, 12000.0], "log10_chance_per_collision_if_the_way_in_is_free": {"rev-vdW-DF2": [-4.2, -4.2, -4.1], "r²SCAN+rVV10": [-2.1, -2.4, -2.5], "optB88-vdW": [-4.8, -4.6, -4.4], "RPBE": [-15.6, -13.5, -12.0], "range": [13.5, 11.1, 9.5], "range_without_RPBE": [2.7, 2.2, 1.9]}}}, "in_rev-vdW-DF2": {"apart": {"CH3OH*": "O to 1 Rh", "CH2OH*": "C to 1 Rh; O to 1 Rh", "H*": "H to 3 Rh"}, "along_the_path": {"before": {"eV_against_the_top_on_the_structures_mesh": -0.72, "parting_C1–H3_Å": 1.11, "bonded": "O to 1 Rh"}, "top": {"eV_against_the_top_on_the_structures_mesh": 0.0, "parting_C1–H3_Å": 1.48, "bonded": "C to 1 Rh; H to 1 Rh"}, "after": {"eV_against_the_top_on_the_structures_mesh": -0.62, "parting_C1–H3_Å": 2.36, "bonded": "C to 1 Rh; H to 3 Rh; O to 1 Rh"}}, "at_the_top": {"bonds_to_the_slab_Å": {"C1–Rh(s)": [2.24], "H3–Rh(s)": [1.66]}, "own_bonds_Å": {"C1–H2": 1.09, "C1–H4": 1.1, "C1–O5": 1.42, "O5–H6": 1.0}, "bader_charge_e": -0.02, "bader_charges_e": {"C1": 0.35, "H2": 0.07, "H3": 0.03, "H4": 0.04, "O5": -1.04, "H6": 0.54}, "work_function_eV": {"the_layer_alone": 4.25, "with_it": 4.13}, "wavenumbers_cm-1": "923i 114 152 173 222 365 515 621 758 946 1062 1170 1307 1392 1774 2940 3061 3172", "to_the_nearest_spectators_Å": ["H2–H(l) 2.07", "H4–H(l) 2.20", "H2–H(l) 2.74"], "structure_Å": "C1 0.00 0.00 1.36; H2 0.72 0.69 1.81; H3 0.18 -0.96 0.25; H4 -0.07 -0.91 1.98; O5 -1.26 0.66 1.30; H6 -1.91 0.03 0.88; Rh(s) 0.94 0.19 -0.66; H(l) 2.55 1.29 2.59; H(l) -0.41 -3.04 2.42; H(l) 0.16 3.26 2.57"}}, "notes": ["In RPBE the reactant lies above the free molecule at this structure, so barriers and rates from that state mean little there."], "doubts": ["The barrier to getting through the layer from the gas has no estimate here, and may be what limits this step."], "run_times": ["a search for a fragment's layers with the learned potential PET-MAD (152 atoms): 5,100 s on 16 vCPUs (AMD EPYC).", "anneals by molecular dynamics, and relaxations with a learned potential, and not DFT (96 atoms): 37 s on one shared H100.", "relaxations with a learned potential, and not DFT (96 atoms): 2 s on one shared H100.", "rev-vdW-DF2 relaxation of a slab in our DFT code, 4 runs (96 atoms): 194 to 557 s each on 16 vCPUs (AMD EPYC).", "rev-vdW-DF2 single point on a slab in our DFT code, with a search for lower electronic states, 4 runs (96 to 102 atoms): 27 to 734 s each on 16 vCPUs (AMD EPYC).", "a search for a fragment's poses with the learned potential PET-MAD (78 atoms): 266 s on 16 vCPUs (Intel Xeon).", "a search for a step's saddles with the learned potential PET-MAD, 2 runs (78 to 102 atoms): 730 to 1,346 s each on 16 vCPUs (AMD EPYC, Intel Xeon).", "a search for a fragment's poses among spectators with the learned potential PET-MAD (102 atoms): 711 s on 16 vCPUs (Intel Xeon).", "rev-vdW-DF2 search for a saddle and its ends in our DFT code, with the learned potential PET-MAD choosing the steps (102 atoms): 2,515 s on 16 vCPUs (Intel Xeon).", "r²SCAN+rVV10 single point on a slab in our DFT code, with a search for lower electronic states, 2 runs (96 to 102 atoms): 198 to 517 s each on 16 vCPUs (AMD EPYC, Intel Xeon).", "optB88-vdW single point on a slab in our DFT code, with a search for lower electronic states, 2 runs (96 to 102 atoms): 60 to 161 s each on 16 vCPUs (AMD EPYC, Intel Xeon).", "RPBE single point on a slab in our DFT code, with a search for lower electronic states, 2 runs (96 to 102 atoms): 53 to 71 s each on 16 vCPUs (AMD EPYC, Intel Xeon).", "rev-vdW-DF2 force constants of an adsorbate by finite differences in our DFT code (102 atoms): 942 s on 16 vCPUs (Intel Xeon)."]}